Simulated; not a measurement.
{"material": "Pmmn Ag₃Sn(100) on P6₃/mmc Hf₂S(0001)", "family": "joints between two conductors", "design": {"substrate": "Hf2S", "film": "Ag3Sn", "fit": 1}, "method": "One abrupt interface between two stoichiometric slabs in vacuum, at 0 K, with the film strained to the substrate. Each crystal was relaxed beforehand in r²SCAN+rVV10 in VASP. The learned potential PET-MAD ranked its faces and endings, and with D3 chose the arrangement, and but for a ferromagnet set the film's thinning and inner displacements and each slab's far face, which DFT holds as they are. r²SCAN+rVV10 in our DFT code (PAW, 480 eV, dipole correction) relaxed up to 6 Å on each side of the interface, and the same atoms of each slab alone, for up to three pairs of endings. The values are those of the pair with the highest work of separation less what its two cuts cost in the potential.", "check_against_measurements": {"summary": "The works were compared with published values for 30 pairs. The 6 pairs of solid elements, whose values rest on estimated surface energies, were 0.27 J/m² off (root mean square), but the 24 of a metal on a carbide, nitride or boride, mostly measured as liquid drops and then raised by 28% (the median by which the solid metals' calculated surface energies exceed their liquids' measured surface tensions), were 1.3 J/m² too high on average, and their differences hardly beat predicting none (1.15 against 1.26 J/m²). The work functions of 41 faces, nearly all of elements, were 0.31 eV off, and 0.11 eV too low on average. Works between other compounds, and the distance, are unchecked. About a fifth of the library was added after this comparison: most of its magnets, ordered alloys and semimetals, every crystal of over 24 atoms, and those with Pr, Nd or a noble gas.", "properties": {"work of separation": {"bar": "missed, with an error in a change of 1.18 J/m², against a bar of 0.45 and 1.44 for predicting no change", "least_change_taken_as_resolved": "1.45 J/m²"}, "contact potential": {"bar": "missed, with an error in a change of 0.41 eV, against a bar of 0.30 and 0.82 for predicting no change", "least_change_taken_as_resolved": "0.45 eV"}}}, "warnings": ["Nothing tests whether the two crystals would react, or whether this interface could be grown. Other faces, endings or oxygen contents can give very different values."], "substrate": {"formula": "Hf2S", "space_group": "P6_3/mmc", "lattice_lengths_A": [3.366, 3.366, 11.71], "face": "(0001)", "cells_in_the_ending": 1, "outer_planes_before_relaxing": "Hf, Hf at 2.3 Å", "bare_work_function_eV": 4.49}, "film": {"formula": "Ag3Sn", "space_group": "Pmmn", "lattice_lengths_A": [4.764, 6.022, 5.165], "face": "(100)", "cells_in_the_ending": 1, "outer_planes_before_relaxing": "Ag₃Sn, Ag₃Sn at 2.4 Å", "bare_work_function_eV": 4.53}, "fit": "2 cells of Ag₃Sn(100) on 6 of Hf₂S(0001), with [010] along [1-100], in 58.9 Å² and 76 atoms; the film is strained by −2.3% and −3.2% in the plane and +3.6% along its normal", "values": {"work_of_separation_J_per_m2": 2.9, "shortest_distance_across_A": 2.82, "contact_potential_eV": 0.03}, "standard_errors": {}, "definitions": {"work_of_separation_J_per_m2": "The energy to part the interface into two relaxed slabs, with the film still strained.", "shortest_distance_across_A": "The shortest distance between an atom of the substrate and one of the film.", "contact_potential_eV": "The film's work function less the substrate's, on the bare faces that join."}, "search": ["the learned potential PET-MAD, with D3's dispersion, relaxed 32 placings of 2 pairs of endings, and has a work of separation of 3.04 J/m² for this one", "Hf₂S ends, before relaxing and in one cell of its face, in Hf, Hf at 2.3 Å", "Ag₃Sn ends, before relaxing and in one cell of its face, in Ag₃Sn, Ag₃Sn at 2.4 Å"], "other_endings": [], "bonding": "shortest distance across 2.82 Å (Ag–Hf, the film's atom first); contacts within 1.17 times their covalent radii and 0.7 Å of both atoms' shortest: Ag–Hf 30.6 per nm² at 2.82–3.54 Å, Sn–Hf 10.2 per nm² at 2.95–3.36 Å", "structure": {"cell_A": [[0.0, 5.83, 0.0], [-10.097, 0.0, 0.0], [0.0, 0.0, 35.84]], "symbols": "S Hf Hf S Hf Hf S Hf Hf S Hf Hf S Hf Hf S Hf Hf S Hf Hf S Hf Hf S Hf Hf S Hf Hf S Hf Hf S Hf Hf Ag Ag Ag Sn Ag Ag Ag Sn Ag Ag Ag Sn Ag Ag Ag Sn Ag Ag Ag Sn Ag Ag Ag Sn Ag Ag Ag Sn Ag Ag Ag Sn Ag Ag Ag Sn Ag Ag Ag Sn", "substrate_atoms": 36, "positions_from_the_learned_potential_A": [[-6.73, 5.83, 6.72], [-6.73, 1.94, 8.25], [-5.05, 0.97, 10.66], [-6.73, 0.01, 12.43], [-5.07, 1.0, 14.19], [-6.84, 2.04, 16.58], [-8.42, 2.91, 6.72], [-8.41, 4.86, 8.25], [-6.73, 3.89, 10.66], [-8.41, 2.93, 12.45], [-6.7, 3.92, 14.2], [-8.38, 4.9, 16.53], [-3.37, 5.83, 6.72], [-3.36, 1.94, 8.25], [-1.68, 0.97, 10.66], [-3.37, 0.01, 12.45], [-1.68, 0.93, 14.21], [-3.34, 1.93, 16.51], [-5.05, 2.91, 6.72], [-5.05, 4.86, 8.25], [-3.37, 3.89, 10.66], [-5.05, 2.92, 12.43], [-3.37, 3.89, 14.19], [-4.97, 4.98, 16.55], [-0.0, 5.83, 6.72], [-10.1, 1.94, 8.25], [-8.41, 0.97, 10.66], [-0.0, 5.81, 12.45], [-8.4, 0.98, 14.18], [-10.05, 1.78, 16.56], [-1.68, 2.91, 6.72], [-1.68, 4.86, 8.25], [-0.0, 3.89, 10.66], [-1.68, 2.91, 12.46], [-10.09, 3.86, 14.24], [-1.75, 4.75, 16.58], [-3.41, 0.48, 28.91], [-5.92, 1.94, 28.87], [-5.92, 4.84, 28.87], [-3.41, 3.39, 29.12], [-6.76, 3.39, 26.44], [-4.21, 1.97, 26.45], [-4.21, 4.82, 26.45], [-6.72, 0.48, 26.42], [-3.4, 0.48, 23.96], [-5.9, 1.93, 23.96], [-5.9, 4.85, 23.96], [-3.4, 3.39, 23.96], [-6.74, 3.29, 21.54], [-4.17, 1.96, 21.5], [-4.26, 4.87, 21.44], [-6.71, 0.44, 21.54], [-3.1, 0.34, 18.91], [-5.54, 1.46, 19.04], [-6.25, 4.45, 19.04], [-3.66, 3.53, 18.99], [-8.46, 0.48, 28.91], [-0.87, 1.94, 28.87], [-0.87, 4.84, 28.87], [-8.45, 3.39, 29.12], [-1.71, 3.39, 26.44], [-9.26, 1.97, 26.45], [-9.26, 4.82, 26.45], [-1.67, 0.48, 26.42], [-8.45, 0.48, 23.96], [-0.85, 1.93, 23.96], [-0.85, 4.85, 23.96], [-8.44, 3.39, 23.96], [-1.7, 3.5, 21.54], [-9.32, 1.94, 21.42], [-9.22, 4.83, 21.48], [-1.66, 0.52, 21.51], [-8.12, 0.61, 19.0], [-1.22, 2.36, 19.03], [-0.47, 5.37, 19.01], [-8.7, 3.25, 18.95]], "relaxed_positions_A": [[-6.73, 5.83, 6.72], [-6.73, 1.94, 8.25], [-5.05, 0.97, 10.66], [-6.73, 0.0, 12.4], [-5.07, 1.0, 14.16], [-6.79, 2.02, 16.54], [-8.42, 2.91, 6.72], [-8.41, 4.86, 8.25], [-6.73, 3.89, 10.66], [-8.41, 2.93, 12.42], [-6.71, 3.91, 14.18], [-8.38, 4.94, 16.5], [-3.37, 5.83, 6.72], [-3.36, 1.94, 8.25], [-1.68, 0.97, 10.66], [-3.37, 0.0, 12.42], [-1.68, 0.93, 14.18], [-3.34, 1.89, 16.48], [-5.05, 2.91, 6.72], [-5.05, 4.86, 8.25], [-3.37, 3.89, 10.66], [-5.05, 2.92, 12.41], [-3.37, 3.89, 14.18], [-5.0, 5.0, 16.54], [-0.0, 5.83, 6.72], [-10.1, 1.94, 8.25], [-8.41, 0.97, 10.66], [0.0, 5.82, 12.42], [-8.4, 0.98, 14.15], [-10.05, 1.78, 16.53], [-1.68, 2.91, 6.72], [-1.68, 4.86, 8.25], [-0.0, 3.89, 10.66], [-1.68, 2.91, 12.43], [-10.09, 3.86, 14.22], [-1.73, 4.78, 16.57], [-3.42, 0.47, 28.94], [-5.92, 1.93, 28.9], [-5.92, 4.83, 28.9], [-3.41, 3.38, 29.16], [-6.76, 3.38, 26.48], [-4.22, 1.96, 26.49], [-4.22, 4.81, 26.49], [-6.73, 0.47, 26.45], [-3.41, 0.46, 23.99], [-5.9, 1.92, 23.99], [-5.9, 4.84, 23.99], [-3.4, 3.38, 23.99], [-6.72, 3.3, 21.56], [-4.17, 1.95, 21.5], [-4.27, 4.86, 21.42], [-6.74, 0.45, 21.57], [-3.13, 0.32, 18.9], [-5.57, 1.44, 19.03], [-6.29, 4.46, 19.04], [-3.71, 3.49, 18.95], [-8.47, 0.47, 28.94], [-0.87, 1.93, 28.9], [-0.87, 4.83, 28.9], [-8.46, 3.38, 29.16], [-1.71, 3.38, 26.48], [-9.27, 1.96, 26.49], [-9.27, 4.81, 26.49], [-1.68, 0.47, 26.45], [-8.46, 0.46, 23.99], [-0.86, 1.92, 23.99], [-0.85, 4.84, 23.99], [-8.45, 3.38, 23.99], [-1.67, 3.46, 21.57], [-9.32, 1.92, 21.4], [-9.22, 4.81, 21.5], [-1.69, 0.49, 21.54], [-8.15, 0.65, 18.94], [-1.25, 2.36, 19.01], [-0.5, 5.4, 19.02], [-8.76, 3.3, 18.92]], "largest_force_eV_per_A": 0.02}, "run_times": ["structure search with the learned potential PET-MAD and D3 (76 atoms): 120 s on 16 vCPUs (AMD EPYC).", "r²SCAN+rVV10 relaxation of a slab in our DFT code, 3 runs (36 to 76 atoms): 31 to 176 s each on 16 vCPUs (AMD EPYC).", "r²SCAN+rVV10 single point of a slab in our DFT code, 3 runs (36 to 76 atoms): 19 to 190 s each on 16 vCPUs (AMD EPYC)."]}